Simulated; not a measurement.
{"material": "amorphous Hf₇₂Sr₂₈ oxynitride with 29% N", "nominal_atomic_percent": {"Hf": 28.77, "N": 17.41, "O": 42.62, "Sr": 11.19}, "how_its_cells_were_made": "The learned potential PET-MAD-S 1.6 cooled 6 melts of about 103 atoms (starting temperature 4500 K) at 98 to 99 K/ps, with its pressure corrected to DFT's, to 45% of their starting temperature, and then to 300 K in a few ps. VASP, in r²SCAN+rVV10 without spin, then relaxed each glass's atoms and volume at 0 K. Springs kept the hot anions from pairing. So fast a quench leaves more disorder than a real glass has, and the composition may really crystallise or unmix.", "cell": "Number 2 of 6. One cell's values scatter about the glass's.", "atoms_in_the_cell": {"Hf": 29, "N": 18, "O": 43, "Sr": 12}, "structure": {"method": "A learned potential's quench, last relaxed in r²SCAN+rVV10 by our DFT code.", "cubic_cell_side_angstrom": 11.434, "positions_angstrom": {"Hf": [[11.23, 2.22, 4.13], [0.64, 4.74, 10.13], [1.17, 2.13, 0.54], [7.17, 1.18, 8.32], [6.89, 7.51, 7.14], [2.48, 7.2, 0.98], [1.4, 9.23, 6.64], [2.3, 7.1, 4.33], [7.7, 5.53, 1.14], [4.93, 5.25, 5.53], [5.06, 6.26, 2.56], [9.11, 2.84, 10.11], [10.56, 7.0, 6.84], [8.14, 10.92, 0.13], [2.13, 4.3, 2.92], [7.03, 10.41, 5.89], [4.51, 8.99, 4.16], [6.27, 11.26, 2.69], [10.25, 7.88, 0.67], [9.4, 6.28, 9.66], [2.15, 1.01, 5.72], [4.14, 10.06, 0.49], [5.22, 1.74, 5.73], [9.38, 9.52, 8.73], [10.39, 3.88, 1.39], [10.77, 6.22, 3.74], [6.47, 8.16, 11.09], [3.35, 4.35, 11.41], [3.37, 1.09, 2.75]], "N": [[8.33, 7.06, 11.23], [11.12, 5.58, 8.33], [2.21, 5.92, 10.7], [3.41, 5.42, 1.69], [1.84, 11.15, 7.25], [6.22, 10.19, 0.62], [2.95, 8.8, 5.39], [3.88, 0.5, 4.69], [9.25, 5.41, 2.43], [3.5, 7.96, 2.72], [4.13, 8.18, 11.29], [0.57, 7.17, 5.44], [6.44, 7.23, 1.53], [10.9, 3.0, 10.84], [10.98, 2.01, 2.04], [2.06, 3.09, 10.23], [5.45, 6.99, 4.51], [3.02, 5.21, 4.6]], "O": [[5.18, 4.55, 10.81], [9.65, 9.82, 0.84], [0.45, 0.27, 4.56], [6.07, 7.53, 9.01], [10.81, 9.05, 7.22], [2.08, 2.38, 3.78], [6.55, 9.68, 3.94], [6.75, 2.6, 7.02], [8.35, 4.58, 9.33], [6.81, 0.69, 4.63], [0.98, 4.17, 1.11], [0.82, 8.46, 0.72], [6.77, 5.62, 6.65], [3.46, 10.91, 10.28], [5.77, 0.18, 7.13], [2.15, 8.51, 8.26], [8.13, 8.69, 5.96], [6.27, 4.6, 2.24], [10.25, 7.96, 2.76], [1.99, 0.29, 1.32], [8.0, 1.13, 10.42], [0.65, 2.44, 6.11], [10.67, 5.78, 11.28], [0.09, 4.27, 3.67], [7.86, 0.64, 1.8], [10.43, 8.22, 9.98], [8.31, 10.96, 7.44], [3.5, 2.32, 6.7], [5.56, 3.49, 4.81], [5.28, 1.55, 2.34], [3.03, 2.76, 1.43], [4.27, 10.56, 2.51], [7.77, 9.6, 10.0], [5.66, 9.05, 6.49], [8.76, 7.38, 8.06], [10.44, 10.96, 9.4], [9.06, 2.14, 8.23], [1.17, 6.42, 2.73], [9.51, 6.11, 5.38], [9.45, 2.42, 4.89], [5.7, 1.93, 9.43], [4.07, 5.3, 7.32], [8.39, 3.6, 0.52]], "Sr": [[3.67, 6.91, 9.08], [6.14, 2.47, 0.31], [1.82, 4.41, 6.73], [1.05, 9.77, 10.03], [0.06, 10.5, 2.45], [8.79, 3.98, 6.64], [4.17, 9.99, 8.04], [5.93, 4.33, 8.61], [10.64, 0.68, 7.15], [3.34, 1.5, 8.98], [7.9, 7.67, 3.76], [7.57, 2.8, 3.41]]}}, "density": {"method": "The volume that VASP's r²SCAN+rVV10 gave after the learned potential's quench.", "known_error": "It was 4% from the measured density (root mean square) in 45 oxide glasses and dense films.", "g_per_cm3": 7.96}, "thermal_conductivity": {"method": "Calculated by the harmonic theory of Allen and Feldman, in r²SCAN+rVV10 without spin, by our plane-wave PAW DFT code. That relaxed the cell's atoms again at its volume, to 0.003 eV/Å, and found its force constants by perturbation theory, at 500 eV and Γ. They were interpolated to 4×4×4 wavevectors, with the long-ranged forces of the Born charges. A mode's diffusivity sums its couplings to the others by the heat flux, and we gave that sum's delta function a Gaussian's standard deviation of 0.98 meV, which is four spacings of the lower half of the modes. The modes have Bose–Einstein statistics, and the structure is frozen at every temperature. Anharmonicity, the long free paths of sound waves, any electrons' heat and a film's interfaces are left out.", "known_error": "It usually reads low, and it failed its check on films. For about 55 bulk oxide glasses at room temperature, it gave a median 0.8 of the measured value, and 0.65 to 1.1 for eight in ten. About a quarter of those were measured as diffusivities, which we multiplied by our own heat capacities. For 19 oxide and nitride films the median was 0.8 too, but that range was 0.5 to 1.6, and it predicted the changes between one laboratory's films no better than assuming none. In–Zn and In–Ga–Zn oxides read 0.45 to 0.75, and no oxide of Hf or Zr could be checked. Other temperatures are nearly unchecked, and the cold values can be much lower still, as Si₃N₄'s was at 100 K.", "cautions": ["Some of these results are doubtful; see the notes after them."], "at_300_k_w_per_m_k": 0.688, "along_x_y_and_z_at_300_k_w_per_m_k": [0.697, 0.646, 0.721], "by_temperature_w_per_m_k": {"100 K": 0.384, "150 K": 0.498, "200 K": 0.584, "250 K": 0.645, "300 K": 0.688, "400 K": 0.741, "500 K": 0.771, "600 K": 0.788}, "notes_on_the_results": {"cautions": ["In this cell, some interpolated modes away from Γ are imaginary, and are left out.", "In this cell, halving or doubling the Gaussian changes the value at 100 K by 17%."]}}, "dielectric_response": {"method": "Perturbation theory in r²SCAN+rVV10 by our DFT code, on a shifted 2×2×2 mesh, with the ions' part from the harmonic modes at Γ. One soft mode can dominate that part in a cell.", "known_error": "These weren't themselves checked against measurements. In 356 oxide cells both constants were a median 2% above those of a method in VASP, whose static constant erred by about 25% against measured oxides. That one was 1.6 to 1.8 times too high for five of nine films with much La or Zr, and only 0.4 to 0.6 of the four highest measured constants, those of Nb₂O₅, SrTa₂O₆, LaLuO₃ and a bismuth borate.", "electronic_dielectric_constant": 4.61, "static_dielectric_constant": 18.7, "mean_born_charges_e": {"Hf": 4.45, "N": -3.03, "O": -2.47, "Sr": 2.62}}, "run_times": ["r²SCAN+rVV10 relaxation, perturbation theory with a field and Allen–Feldman sums in our DFT code (102 atoms): 939 s on 16 vCPUs (AMD EPYC)."]}